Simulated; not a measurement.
{"formula": "Cs2UO4", "space_group": "I4/mmm", "property": "barrier to an atom's migration", "of": {"atom": "O", "mechanism": "interstitial", "path": "the easiest"}, "method": {"name": "HSE06 in a supercell, on paths from nudged elastic bands in the learned potential PET-OMat", "program": "The DFT code, with UPET 0.3.1 and ASE 3.30 for the paths", "known_error": "In our tests on 21 barriers of charged defects in insulators, nearly all of them vacancies, HSE06 missed the measured one by 0.16 eV on average and was too low in 17, where r²SCAN missed by 0.13 eV; none of those defects was neutral."}, "notes": ["The barrier is the least energy, above the lowest form of one isolated interstitial, at which the hops that were found join into an endless path. The energy to make the interstitial, its binding to other defects, and zero-point motion are left out.", "The supercell has 63 atoms and repeats every 12.0 Å, with the crystal's lattice held. The supercell is neutral, but its interstitial may pass charge to the crystal's bands, and a real one may be charged. The lattice is r²SCAN's, and HSE06's own could give another barrier.", "The potential's own figures and the hops' lengths come from structures that the learned potential PET-OMat relaxed and DFT didn't. The potential was trained on PBE.", "HSE06 samples the supercell's whole zone with one special k-point.", "An element's sites are numbered in the order in which the structure lists them.", "The search follows a limited number of forms and hops, and can miss a lower path.", "Fixed settings of the search for hops, unless a run says otherwise: BFGS relaxes the defect's forms to 0.015 eV/Å or for 150 steps, whichever comes first. Each hop is first relaxed halfway along, in up to 5 of the roomiest ways past the atoms in between. Only hops that may bear on a barrier, and a few more, get a band, by one of those ways. Another way gets one only if its middle lies below that band's top, so a lower way can be missed. A band starts with 5 to 9 images between its ends, and has springs of 1 eV/Å² and the improved tangent. FIRE moves it to 0.3 eV/Å or for 25 steps, and then, with its top image climbing and looser limits for the others, to 0.04 eV/Å or for 80 steps. A band that passes a resting place is split there. A top image that hasn't settled is then moved on its own, by BFGS. A hop is given up if its ends relax to other places, if over 0.12 eV/Å is left on its top image, or if an atom jumps over 2.2 Å between images. In a larger cell BFGS relaxes each form and saddle to 0.01 eV/Å or for 110 steps, with a saddle kept from moving along its unstable mode, or along its band if none is found. It counts as lost there if its fastest atom's distance to one of its 4 nearest neighbours changes by over 0.3 Å. Any band still running 120 minutes into the search is stopped, and so is any relaxation at 180 minutes.", "Fixed settings of the denser bands in PET-OMat: up to 12 hops that still have no saddle, and may decide the easiest path or the barrier that was asked for, get such bands from two starts, and keep the lower. Those have 7 to 35 images between their ends, whatever number the run has set, and springs of 5 eV/Å². FIRE moves them whole for up to 250 steps, and only then do their top images climb, by BFGS. They are given up 220 minutes into the search, and in this potential the search's other two limits on time are 180 minutes longer than usual.", "Fixed settings of DFT's correction of a hop: it takes up to 10 quasi-Newton steps, which start from the potential's force constants and move no atom over 0.2 Å. They end once the next is predicted to change the energy by under 0.02 eV, or 0.06 after the last that is allowed, and that change is added. A saddle whose first forces reach 0.15 eV/Å (rms) is also tested by a step off it, if any step is left. HSE06 takes its own such steps after the semilocal functional's, from that one's geometry and force constants wherever it has settled the cell.", "The values leave out spin–orbit coupling.", "The remaining notes are on the crystal's structure and ground state.", "Where empty 5f levels set the gap, that in r²SCAN can be far narrower than a hybrid functional's, and we haven't tested it against measurement.", "With spin–orbit coupling a gap in r²SCAN is usually too narrow, so it needn't be nearer the real one than the gap without."], "caution": "Some of these results are doubtful; see the notes after them.", "values": {"barrier_eV": 1.76, "path_crosses_the_crystal": "in the ab plane", "hops_calculated_in_DFT": [{"between": "form A and form A", "length_Å": 2.65, "direction": "in the ab plane", "saddle_above_the_lowest_form_eV": 1.76}, {"between": "form B and form C", "atoms_move_by_Å": [2.62, 0.76], "saddle_above_the_lowest_form_eV": 2.17}], "energy_above_the_lowest_form_eV": {"form A": 0.0, "form B": 0.42, "form C": 0.62}, "neighbours_of_the_atom_that_moves_farthest": {"at_the_limiting_saddle": "1 U at 2.11 Å and 2 O at 1.82 Å", "nearest_other_atom_there": "Cs at 2.75 Å", "nearest_U_there_had_they_not_moved": "1.99 Å"}, "by_the_learned_potential_alone": {"barrier_without_size_correction_eV": 1.3, "energies_along_the_limiting_hop_without_size_correction_eV": [0.0, 0.35, 1.3, 0.55, 0.14, 0.02, 0.0], "limiting_hop_bows_by_Å": 0.0}}, "structure": {"cell": {"a": 4.404, "c": 14.974}, "sites": [["Cs", "4e", 0, 0, 0.3445], ["U", "2a", 0, 0, 0], ["O", "4c", 0, 0.5, 0], ["O", "4e", 0, 0, 0.1284]], "relaxed_in": "r²SCAN", "starting_structure": "a calculated one from the Materials Project"}, "ground_state": {"method": "r²SCAN", "program": "dft", "energy_above_hull_meV_per_atom": 0, "magnetic_order": "none"}, "notes_on_the_results": {"notes": ["As the potential relaxes it in this supercell, without DFT, the interstitial can rest in several forms. Form A is at (0.17, 0.50, 0.00), with 1 O at 1.46 Å. Form B, which is 0.23 eV higher, is a pair of O atoms 1.44 Å apart, in place of one on a site of O2. Form C, which is 0.49 eV higher, is at (0.00, 0.50, 0.05), with 1 O at 1.46 Å.", "The barrier isn't corrected for the strain between the defect and its periodic copies, which is often worth 0.1 eV. The potential's correction, from a cell of 252 atoms (18.7 Å), wasn't applied, since the potential misses HSE06's energy for a form or saddle here by over 0.2 eV. The potential's own barrier is about the same in both cells, at 1.30 and 1.29 eV.", "For comparison, r²SCAN by the DFT code puts the limiting saddle 1.51 eV above the same form of the interstitial, in the same supercell, where HSE06 has 1.76. r²SCAN's forces were already small for the interstitial and the saddle, which it left as the potential had relaxed them.", "The interstitial and the saddle were both started with a spin, and ended with none.", "On the interstitial as the potential had relaxed it, HSE06 found forces of 0.48 eV/Å (rms), and took 1 step, which moved atoms by up to 0.05 Å. On the saddle as the potential had relaxed it, HSE06 found forces of 0.47 eV/Å (rms), and took 1 step, which moved atoms by up to 0.07 Å.", "Of 40 candidate hops, the potential has a finished band for 27. The search dropped 10 of the 40 beforehand, for lying over about 5 eV halfway or for sliding to another resting place. With no correction for the cell's size, it has the limiting hop's top at 1.30 eV. The lowest hops that this calculation left to the potential are one from form B to form B, in which the interstitial only turns in place, 2 atoms moving by 1.02 and 1.02 Å, with its top at 0.36 eV; one from form A to form C, of 0.73 Å along c, at 0.60 eV; one from form B to form B, in which 3 atoms move, but not in step, by 3.79, 0.76 and 0.76 Å, at 2.20 eV. Those with no finished band include one from form A to form A, of 0.73 Å along a, whose roughly relaxed middle lies at 0.00 eV.", "HSE06's barrier was sought only for the easiest path. In the semilocal functional, the easiest path takes 1.49 eV, and joining hops into one network in all three directions takes 2.38 eV without a size correction, by a calculation that rests partly on structures which only the potential relaxed.", "For such a defect a potential can be much farther from DFT than for a simple ion in a salt. To the potential this lattice is squeezed, with a mean pressure of 1.1 GPa, which can shift its own values.", "In the supercell the potential has 1.30 eV for the saddle that limits its own easiest path, and on the same structures, with no atom moved, a second potential, MACE-MPA-0, has 1.26 eV."]}, "run_times": {"this_property": ["HSE06 single point, 13 runs: from 22 s (7 atoms, 75 k-points) to 11 min (64 atoms, 1 k-point, spin-polarised) on 16 vCPUs (AMD EPYC), summing to 1.8 h.", "The learned potential PET-OMat, relaxations and nudged elastic bands for an interstitial's hops, then single points of the smaller cell in MACE-MPA-0 (64 atoms, at least 27 paths, minima and saddles relaxed again with 253 atoms): 3.8 h on 16 vCPUs (AMD EPYC).", "The learned potential PET-OMat, finite-difference Hessian to precondition DFT's steps, 5 runs (64 atoms): 31 to 40 s each on 4 vCPUs (AMD EPYC), summing to 2.9 min.", "r²SCAN single point, 6 runs (64 atoms, 1 k-point, spin-polarised): 45 to 81 s each on 4 vCPUs (AMD EPYC), summing to 6.0 min.", "Together these used 91 vCPU-hours."]}}